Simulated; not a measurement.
{"formula": "Co3Ir", "space_group": "Pm-3m", "property": "orbital make-up of the electronic states", "method": {"name": "r²SCAN, with Löwdin's projections of the states", "program": "our DFT code", "known_error": "In our tests on 61 crystals, our DFT code and VASP agreed within 0.05 eV on a centre and 1 point on a share nine times in ten, but another choice of orbitals often changes a share by 10 to 60% of itself, and typically moves a centre by 0.1 eV, or by 0.3 for an early metal's d and 0.7 for a metal's p."}, "notes": ["Our DFT code projects the states on free atoms' orbitals, made orthogonal by Löwdin's method, and our own script averages over energy, so counts and shares are approximate.", "A shell's centre is the mean energy of the middle 80% of its filled states, over all its element's atoms, and its marks are the means around their 10% and 90% points. Its count includes its share of the bonds, so a formally empty shell has one too.", "Energies are from the Fermi level, and states are counted down to −12 eV. A shell may have gaps between its marks, so its centre is a mean and needn't be a level. Weight in a distant band can pull a mark far out, and the centre too.", "Densities of states are of both spins, and are converged to about 5%, except beside narrow peaks and in dips. Those at the Fermi level are averaged over about 0.1 eV, so beside a steep edge they take in its tail.", "The rest of the states lies in shells that aren't named, such as most elements' outer s, or in no orbital, as between the atoms. Most metals' empty p shells aren't projected on, so their neighbours' counts and shares take in part of that weight.", "These states are calculated without spin–orbit coupling, which would split Ir 5d.", "The remaining notes are on the crystal's structure and ground state.", "r²SCAN puts the magnetic metals Cr, Fe and Co too low in energy beside many of their compounds, so one that has been made can seem unstable, most of all where that element is among its competing phases.", "The magnetic orders were compared without spin–orbit coupling, which is strong on Ir, and can change which is lowest.", "r²SCAN can give a metal moments that are too large, or that the real one lacks, and can choose the wrong order."], "values": {"filled_shells": {"Co 3d": {"electrons_per_atom": 7.6, "centre_eV": -2.98, "lower_mark_eV": -5.2, "upper_mark_eV": -0.9}, "Ir 5d": {"electrons_per_atom": 8.2, "centre_eV": -3.43, "lower_mark_eV": -5.8, "upper_mark_eV": -0.9}}, "states_at_the_fermi_level_per_eV_per_atom": 0.8, "mean_states_per_eV_per_atom_in_ranges_from_the_fermi_level": {"−1.5 to 0 eV": 1.14, "−0.3 to 0 eV": 0.83, "0 to 0.3 eV": 0.77, "0 to 1.5 eV": 1.07}, "shares_at_the_fermi_level_percent": {"Co 3d": 67, "Ir 5d": 21, "the rest": 11}, "states_at_the_fermi_level_per_eV_per_atom_of_its_element": {"Co 3d": 0.72, "Ir 5d": 0.68}}, "structure": {"cell": {"a": 3.639}, "sites": [["Co", "3c", 0, 0.5, 0.5], ["Ir", "1a", 0, 0, 0]], "relaxed_in": "r²SCAN", "starting_structure": "a calculated one from the Materials Project"}, "ground_state": {"method": "r²SCAN", "program": "our DFT code", "energy_above_hull_meV_per_atom": 18, "magnetic_order": "ferromagnetic"}, "notes_on_the_results": {"notes": ["Within 1.5 eV of the Fermi level the density of states, per eV and atom and averaged over about 0.1 eV, is highest (2.00) at −1.10 eV. It stays above half of that from −2.53 to −0.83 eV, which reaches beyond those 1.5 eV. Within 1.5 eV of the Fermi level it is lowest (0.75) at −0.50 eV."]}, "run_times": {"this_property": ["Our DFT code, r²SCAN single point with density of states (4 atoms, 10×10×10 k-mesh, 18×18×18 k-mesh for the density of states, spin-polarised): 27 s on 4 vCPUs (AMD EPYC)."]}}